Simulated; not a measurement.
{"series": "Ti in place of B at the dislocations of BP", "what_changes": "the dislocation", "about": "These values are gathered from the members' own records, and the series may have further members that aren't given here. A pair of members is compared in the methods that have both. The methods disagree on it if two put it in opposite orders, each by more than any stated margin, and it's otherwise too close to tell if one is within that margin. Signs are counted likewise. A percentage is null where the mean size is within the margin. Agreement between methods doesn't show that they're right.", "quantities": [{"quantity": "the binding energy at the best place found, with the Fermi level at mid-gap unless a note says otherwise, in eV (positive for attraction)", "methods_and_checks": ["Plane-wave PAW DFT, on periodic arrays of dislocations 1 to 4 nm apart. r²SCAN relaxed the structures, and the other methods are single points. This kind of calculation missed its small check against measurements. In Si, r²SCAN binds neutral O 44% and neutral B 90% more strongly than measured, and neutral Au 53% more weakly, though measurements average over sites. A weaker check of sites, mostly against images of nitride alloys, passed with 9 of 10: in eight cases in GaN, AlN and diamond (four from one experiment) r²SCAN puts the solute on the observed side of the core, as its size alone would, and in GaN it picks the dislocation that gathers more Al, but not the one that gathers more Mg. Binding energies in other hosts, and the charge levels, are unchecked."], "members": [{"member": "30° Shockley partial (B core)", "note": "Its charge is +1 at the core and 0 in the perfect crystal. Its record lists doubts.", "r²SCAN": 2.57, "HSE06": 2.46, "dielectric-dependent r²SCAN hybrid": 2.52}, {"member": "30° Shockley partial (P core)", "r²SCAN": 2.22, "HSE06": 2.18, "dielectric-dependent r²SCAN hybrid": 2.21}], "agreement": {"margin": 0.03, "all methods": {"on_each_member's_sign": {"agree": 2, "disagree": 0}, "on_each_pair's_order": {"agree": 1, "disagree": 0}}, "HSE06 against r²SCAN": {"on_each_member's_sign": {"agree": 2, "disagree": 0}, "on_each_pair's_order": {"agree": 1, "disagree": 0}, "mean_difference": -0.075, "mean_absolute_difference_as_percent_of_the_mean_size": 3.1, "mean_absolute_difference_in_changes_between_members_as_percent_of_their_mean_size": 20.0}, "dielectric-dependent r²SCAN hybrid against r²SCAN": {"on_each_member's_sign": {"agree": 2, "disagree": 0}, "on_each_pair's_order": {"agree": 1, "disagree": 0}, "mean_difference": -0.03, "mean_absolute_difference_as_percent_of_the_mean_size": 1.3, "mean_absolute_difference_in_changes_between_members_as_percent_of_their_mean_size": 11.4}}}]}